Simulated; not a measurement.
{"formula": "Hf3O3N2", "space_group": "Cm", "property": "relaxed structure and formation energy", "method": {"name": "r²SCAN", "program": "dft", "known_error": "On oxides and halides in our tests, it missed measured formation enthalpies by 0.07 eV per atom and volumes by 1% on average. Its competing phases and elements may have used any of our builds. Put on one zero, their energies agreed within 0.13 meV per atom in nine of ten, but about one magnetic run in fifty ended in another state."}, "notes": ["A learned potential took the relaxation's first steps, and DFT finished it. No distortion of lower symmetry was looked for, except any that an order of spins or orbitals brings, so the crystal may be unstable against one.", "The values with spin–orbit coupling rest on a further run, with no atom moved. All the others leave it out.", "The hull is built from a list of measured and predicted phases of these elements, in the same method. Most of those were relaxed by a learned potential and then loosely by DFT, which in a few left the potential's cell as it was.", "In our tests the cohesive energies of 22 transition metals missed by 0.4 eV per atom on average, and a compound carries its elements' errors in proportion.", "A label such as Hf1 counts that element's sites, in the structure's order.", "The formation energy is relative to hcp Hf, O₂ molecules and N₂ molecules.", "The relaxed crystal is itself among the listed phases, one from the Materials Project.", "The gap in r²SCAN is typically 20 to 30% too narrow, by our tests."], "values": {"formation_energy_eV_per_atom": -2.93, "energy_above_hull_meV_per_atom": 58, "cohesive_energy_eV_per_atom": 7.58, "band_gap_eV": 3.69, "gap_is_direct": false, "least_direct_gap_eV": 3.93, "density_g_per_cm3": 9.08, "volume_Å3_per_atom": 13.97, "magnetic_order": "none", "formation_energy_with_spin_orbit_eV_per_atom": -2.926, "band_gap_with_spin_orbit_eV": 3.67, "least_direct_gap_with_spin_orbit_eV": 3.91, "dimensions_of_bonding": 3, "is_polar": true, "nearest_neighbours_Å": {"Hf–O": 2.02, "Hf–N": 2.03}, "neighbours": {"Hf1 and Hf4": "2 N at 2.03 to 2.22 Å and 4 O at 2.04 to 2.24 Å", "Hf2": "3 O (1 at 2.07, 1 at 2.10 and 1 at 2.42 Å) and 3 N (2 at 2.10 and 1 at 2.18 Å)", "Hf3": "4 O (2 at 2.09, 1 at 2.10 and 1 at 2.11 Å) and 2 N at 2.14 Å", "Hf5": "3 O (1 at 2.07, 1 at 2.11 and 1 at 2.30 Å) and 3 N (2 at 2.09 and 1 at 2.19 Å)", "Hf6": "3 O (1 at 2.02, 1 at 2.34 and 1 at 2.38 Å) and 3 N (1 at 2.04 and 2 at 2.13 Å)", "O1 and O3": "4 Hf at 2.09 to 2.42 Å", "O2": "4 Hf (2 at 2.08, 1 at 2.24 and 1 at 2.34 Å)", "O4, O5 and O6": "3 Hf at 2.02 to 2.15 Å", "N1, N2 and N3": "4 Hf at 2.09 to 2.22 Å", "N4": "3 Hf (1 at 2.03, 1 at 2.04 and 1 at 2.06 Å)"}, "shortest_distances_of_other_pairs_Å": {"Hf–Hf": 3.13}, "lowest_mixture_of_other_formulas": [{"formula": "Hf2ON2", "space_group": "P1", "share_of_atoms": 0.625, "formation_energy_eV_per_atom": -2.47, "structure_is_from": "the Materials Project"}, {"formula": "HfO2", "space_group": "P2_1/c", "share_of_atoms": 0.375, "formation_energy_eV_per_atom": -3.802, "structure_is_from": "the Materials Project"}], "energy_above_that_mixture_meV_per_atom": 39}, "structure": {"cell": {"a": 10.568, "b": 3.988, "c": 10.609, "beta": 90.64}, "sites": [["Hf", "2a", 0, 0, 0], ["Hf", "2a", 0.0063, 0, 0.3844], ["Hf", "2a", 0.055, 0, 0.6908], ["Hf", "2a", 0.6798, 0, 0.1912], ["Hf", "2a", 0.7188, 0, 0.4992], ["Hf", "2a", 0.7263, 0, 0.8844], ["O", "2a", 0.1095, 0, 0.1823], ["O", "2a", 0.5532, 0, 0.0202], ["O", "2a", 0.6149, 0, 0.6883], ["O", "2a", 0.8179, 0, 0.3276], ["O", "2a", 0.9054, 0, 0.8198], ["O", "2a", 0.9073, 0, 0.5551], ["N", "2a", 0.1588, 0, 0.8652], ["N", "2a", 0.1623, 0, 0.5205], ["N", "2a", 0.5637, 0, 0.3606], ["N", "2a", 0.8168, 0, 0.0552]], "relaxed_in": "r²SCAN", "before_relaxation": {"source": "a calculated one from the Alexandria database", "space_group": "Cm", "cell": {"a": 10.605, "b": 4.003, "c": 10.645, "beta": 90.59}, "sites": [["Hf", "2a", 0, 0, 0], ["Hf", "2a", 0.0061, 0, 0.3855], ["Hf", "2a", 0.0547, 0, 0.6912], ["Hf", "2a", 0.6795, 0, 0.1917], ["Hf", "2a", 0.7182, 0, 0.4993], ["Hf", "2a", 0.7261, 0, 0.8854], ["O", "2a", 0.1094, 0, 0.1829], ["O", "2a", 0.5525, 0, 0.0211], ["O", "2a", 0.6143, 0, 0.6884], ["O", "2a", 0.8178, 0, 0.328], ["O", "2a", 0.9051, 0, 0.8204], ["O", "2a", 0.9069, 0, 0.5557], ["N", "2a", 0.1583, 0, 0.8657], ["N", "2a", 0.1619, 0, 0.5208], ["N", "2a", 0.5635, 0, 0.3615], ["N", "2a", 0.8165, 0, 0.0558]]}}, "notes_on_the_results": {"notes": ["Through their 4 O and 2 N, Hf1, Hf3 and Hf4 each share edges with 6 Hf, and corners with 4 Hf (Hf–N/O–Hf 122 to 159°). Through their 3 O and 3 N, Hf2, Hf5 and Hf6 each share edges with 6 Hf, and corners with 4 Hf (Hf–N/O–Hf 122 to 159°).", "The crystal lies 58 meV per atom above another structure of this formula, one from our own calculations in space group Cmc2_1. That structure has a formation energy of −2.988 eV per atom and 13.9 Å³ per atom, and is listed with 16 atoms in its primitive cell. On its own mesh of k-points, that structure's gap is 3.7 eV in r²SCAN.", "No moments survive from a start with parallel spins.", "The band gap is indirect, from a point near k = (0.76, 0.23, −0.18) to the zone-boundary point k = (1, 0, −0.5). The least direct gap lies at the zone-boundary point k = (1, 0, −0.5). Here k is in the reciprocal axes of the conventional cell."]}, "run_times": {"relaxation_and_ground_state": ["The learned potential PET-MAD, first guess at the structure, which DFT may not use (16 atoms): 13 s on 4 vCPUs (AMD EPYC).", "r²SCAN single point, 2 runs (16 atoms): 14 s (24 k-points) and 32 s (48 k-points, spin-polarised) on 4 vCPUs (AMD EPYC).", "r²SCAN single point (16 atoms, 180 k-points): 14 s on 16 vCPUs (AMD EPYC).", "r²SCAN relaxation (16 atoms, 48 k-points, 6 steps): 12 s on 16 vCPUs (AMD EPYC).", "r²SCAN single point with band energies (16 atoms, 48 k-points, bands at 104 k-points): 21 s on 16 vCPUs (AMD EPYC).", "r²SCAN single point with band energies, 2 runs (16 atoms, 48 k-points): 25 s (bands at 15 k-points) and 32 s (bands at 42 k-points) on 4 vCPUs (AMD EPYC).", "r²SCAN+SOC single point with band energies (16 atoms, 24 k-points, bands at 13 k-points): 29 s on 16 vCPUs (AMD EPYC).", "Together these used 28 vCPU-minutes."]}}